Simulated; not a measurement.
{"formula": "HfNiPdZn", "space_group": "I-4m2", "property": "electric field gradients and quadrupole couplings", "method": {"name": "r²SCAN", "program": "our DFT code", "known_error": "In our tests on 74 crystals, 83 quadrupole couplings of various elements lay typically 10% from the measured ones, and within 25% four times in five, though small ones can be far off."}, "notes": ["The gradients are for atoms at rest. Vzz is the tensor's principal value of largest size. A coupling is the size of eQVzz/h, for the isotope's tabulated quadrupole moment Q (Stone, IAEA, INDC(NDS)-0833, 2021).", "Spin–orbit coupling is left out, which can move the gradients at and beside Hf. In our tests it moved some heavy elements' by next to nothing, and Bi's in Bi₂Se₃ by over half.", "The gradient at Pd is what is left of large parts that cancel. In our repeats of gradients over 0.3 × 10²¹ V/m² that passed our other checks, our DFT code's and VASP's sizes differed by over a quarter at 3 of 36 sites of Pd and 12 of 55 of Pt.", "The gradient at Ni is less sure than the known error says. In our repeats of gradients over 0.3 × 10²¹ V/m² that passed our other checks, our DFT code's and VASP's sizes differed by over a quarter at 17 of 48 sites of Ni and 12 of 44 of Ir, against 4% of all others."], "caution": "Some of these results are doubtful; see the notes after them.", "values": {"sites": {"Hf": {"Vzz_1e21_V_per_m2": 3.81, "asymmetry": 0.0, "isotope": "177Hf", "quadrupole_coupling_size_MHz": 310, "highest_NQR_line_MHz": 66.5}, "Ni": {"Vzz_1e21_V_per_m2": -4.14, "asymmetry": 0.0, "isotope": "61Ni", "quadrupole_coupling_size_MHz": 16.2, "highest_NQR_line_MHz": 8.1}, "Pd": {"Vzz_1e21_V_per_m2": -4.91, "asymmetry": 0.0, "isotope": "105Pd", "quadrupole_coupling_size_MHz": 78.4, "highest_NQR_line_MHz": 23.5}, "Zn": {"Vzz_1e21_V_per_m2": -0.08, "asymmetry": 0.0, "Vzz_axis": "along c", "isotope": "67Zn", "quadrupole_coupling_size_MHz": 0.223, "highest_NQR_line_MHz": 0.067}}}, "structure": {"cell": {"a": 3.974, "c": 7.455}, "sites": [["Hf", "2a", 0, 0, 0], ["Ni", "2c", 0, 0.5, 0.25], ["Pd", "2d", 0, 0.5, 0.75], ["Zn", "2b", 0, 0, 0.5]], "relaxed_in": "r²SCAN", "starting_structure": "a calculated one from the Alexandria database"}, "ground_state": {"method": "r²SCAN", "program": "our DFT code", "energy_above_hull_meV_per_atom": 56, "magnetic_order": "none"}, "notes_on_the_results": {"notes": ["At Hf, Ni and Pd, a coarser mesh of k-points may change the gradient by up to a quarter, or by 0.04 × 10²¹ V/m² where it is small."]}, "run_times": {"this_property": ["Our DFT code, r²SCAN single point with electric field gradients (4 atoms, 18,000 k-points): 24 s on 16 vCPUs (AMD EPYC).", "Our DFT code, r²SCAN single point with electric field gradients (4 atoms, 6,912 k-points): 1.7 min on 4 vCPUs (Intel Xeon).", "Together these used 13 vCPU-minutes."]}}